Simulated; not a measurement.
{"formula": "Zr3RhAu2Zn3", "space_group": "P-62m", "property": "optical response and colour of a metal", "method": {"name": "r²SCAN", "program": "dft", "known_error": "In our tests on 21 metals, its reflectance near 633 nm missed the measured one by 4 percentage points in the median, but by 19 to 28 in copper, TiN and AuAl₂, and in an earlier test by 38 in VN."}, "notes": ["The spectrum is that of independent particles, without local fields or spin–orbit coupling. The free electrons' damping isn't calculated, but taken as 0.1 eV. The transitions between bands are smeared by 0.1 eV, and their lifetimes, which would smooth peaks and dips, are left out.", "A reflectance is a flat surface's at normal incidence, and the colour is that of its mirror reflection in daylight. They and ε are means over polarisations. The film is free-standing and has that mean ε, and the sunlight is AM1.5G. The sphere is far smaller than the wavelength, and a value for a range is a mean over photon energy. The dip is the lowest clear local minimum from 390 to 750 nm, and its place is only rough.", "r²SCAN puts the filled d bands of Au too high, so any transitions from them begin too low, in a true metal by some tenths of an eV.", "The lowest plasmon is taken as the first energy at which ε₁ rises through zero with an ε₂ under 2, or under 5 if that zero is sharp. The strongest peak of energy loss can lie far higher. Over 8 eV ε₁ often grazes zero, so the plasmon can be many eV wide, and another zero could have counted. Its energy hasn't been tested against measurement."], "values": {"unscreened_plasma_energy_of_free_electrons_eV": 3.14, "least_unscreened_plasma_energy_over_polarisations_eV": 2.28, "polarisation_of_plasmon_and_onset": "along c", "lowest_plasmon_eV": 13.79, "interband_onset_eV": null, "reflectance_percent": {"450 nm": 51, "550 nm": 54, "633 nm": 51, "650 nm": 50}, "permittivity_at_633_nm": {"ε1": 8.5, "ε2": 22}, "dip_in_reflectance": {"wavelength_nm": 730, "reflectance_percent": 46}, "interband_ε2": {"0.5 eV": 99, "0.75 eV": 45, "1 eV": 28, "1.25 eV": 17, "1.5 eV": 18, "2 eV": 22, "3 eV": 16, "5 eV": 8.2}, "colour_CIELAB": {"L*": 78, "a*": -2, "b*": 2, "C*": 3}, "sunlight_absorbed_by_an_opaque_piece_percent": 44, "daylight_through_a_10_nm_film_percent": 20, "width_of_hyperbolic_range_eV": 0.0, "absorption_of_a_small_sphere_in_water_um2_per_um3": {"400 to 700 nm": 13, "700 to 1350 nm": 6.5}, "mean_interband_ε2_from_800_to_2500_nm": 37}, "structure": {"cell": {"a": 7.508, "c": 3.223}, "sites": [["Zr", "3f", 0.3661, 0, 0], ["Rh", "1a", 0, 0, 0], ["Au", "2d", "1/3", "2/3", 0.5], ["Zn", "3g", 0.7154, 0, 0.5]], "relaxed_in": "r²SCAN", "starting_structure": "a calculated one from the Open Quantum Materials Database"}, "ground_state": {"method": "r²SCAN", "program": "dft", "energy_above_hull_meV_per_atom": 47, "magnetic_order": "none"}, "notes_on_the_results": {"notes": ["The free electrons' plasma energy is 3.14 eV (2.3 across c and 4.4 along c). The plasmon is given for light polarised along c, where the crystal conducts best. That polarisation's ε₁ first rises through zero at 1.71 eV, but with an ε₂ of 17 that is too damped to count as a plasmon. The lowest zero that is sharp, or has little loss, is the plasmon at 13.79 eV.", "Up to 8 eV, the mean ε₂ of the transitions between bands has a local peak of 23 at 2.1 eV. For light polarised along c, the ε₂ of the transitions between bands is already over 1 at 0.3 eV, the lowest energy that is looked at, so no onset is given. A clear window, in which it stays under 1 just above the plasmon, is looked for only where the plasmon lies under 5 eV.", "The absorption of a small sphere of it in water has no strong, clear peak between 0.5 and 5 eV, but rises to 54 μm² per μm³ by 5 eV. The sphere's plasmon needs ε₁ near −3.5 and a small ε₂.", "From 4.65 eV to 5.47 eV, ε₁ is negative for one polarisation and positive for another, and that is the widest of several such stretches. But to count as hyperbolic it has to be larger in size than ε₂ in both, and no such range is 0.05 eV wide. Within that stretch it comes nearest at 5.16 eV, where ε is 2.0 + 9.1i across c and −2.5 + 7.4i along c."]}, "run_times": {"this_property": ["r²SCAN single point with independent-particle optics (9 atoms, 504 k-points, 132 bands, k·p interpolation between the k-points): 95 s on 4 vCPUs (AMD EPYC)."]}}